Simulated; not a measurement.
{"formula": "InVO4", "space_group": "Cmcm", "property": "the elastic constants, and the bulk, shear and Young's moduli", "method": {"name": "small strains, starting from the crystal as relaxed in LDA", "program": "our DFT code", "run_in": "LDA", "as_run": ["Our DFT code strained the relaxed crystal, in LDA."], "by_quantity": ["bulk modulus: LDA, Hill's mean"], "in_general": "The cell is strained slightly along each independent direction, its atoms are relaxed, and the elastic constants are read from the stresses, in the ground state's own method and magnetic order. The moduli are Hill's means for a dense polycrystal at 0 K. They say how a perfect crystal gives at first, and nothing of when it yields or breaks. Our DFT code, VASP or ABINIT gives the forces and stresses, and our own scripts fit the constants to them. Outside our DFT code they also relax the atoms, and they correct VASP's stress for its cutoff."}, "notes": ["Our DFT code strained the relaxed crystal, in LDA."], "structure": {"cell": {"a": 5.688, "b": 8.412, "c": 6.563}, "sites": [["In", "4a", 0, 0, 0], ["V", "4c", 0, 0.3614, 0.25], ["O", "8f", 0, 0.2488, 0.0441], ["O", "8g", 0.2426, 0.9772, 0.25]], "relaxed_in": "LDA", "starting_structure": "a measured one from the Crystallography Open Database"}, "values": {"bulk_modulus_in_GPa": 86, "shear_modulus_in_GPa": 44, "Young's_modulus_in_GPa": 112}, "notes_on_the_results": {"notes": ["Elastic constants in GPa (atoms relaxed under strains of about 1%, x along a and y in the plane of a and b): C₁₁ = 214, C₁₂ = 69.5, C₁₃ = 81.6, C₂₂ = 98.0, C₂₃ = 39.7, C₃₃ = 154, C₄₄ = 46.8, C₅₅ = 51.4, C₆₆ = 34.7.", "A polycrystal, by Hill's mean: bulk modulus 86.1 GPa, shear modulus 43.5 GPa, Young's modulus 112 GPa, Poisson's ratio 0.28."]}, "run_times": {"this_calculation": ["Our DFT code, LDA relaxation in a fixed cell for the elastic constants, 3 runs (12 atoms, 128 k-points): from 8 s (6 steps) to 15 s (5 steps) on 16 vCPUs, summing to 32 s.", "Our DFT code, LDA relaxation in a fixed cell for the elastic constants, 4 runs (12 atoms, 128 k-points): from 20 s (2 steps) to 37 s (6 steps) on 4 vCPUs (Intel Xeon), summing to 2.1 min.", "Together these used 17 vCPU-minutes."]}}